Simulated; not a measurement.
{"formula": "Sc2CoPt", "space_group": "P4/mmm", "property": "orbital make-up of the electronic states", "method": {"name": "r²SCAN, with Löwdin's projections of the states", "program": "our DFT code", "known_error": "In our tests on 61 crystals, our DFT code and VASP agreed within 0.05 eV on a centre and 1 point on a share nine times in ten, but another choice of orbitals often changes a share by 10 to 60% of itself, and typically moves a centre by 0.1 eV, or by 0.3 for an early metal's d and 0.7 for a metal's p."}, "notes": ["Our DFT code projects the states on free atoms' orbitals, made orthogonal by Löwdin's method, and our own script averages over energy, so counts and shares are approximate.", "A shell's centre is the mean energy of the middle 80% of its filled states, over all its element's atoms, and its marks are the means around their 10% and 90% points. Its count includes its share of the bonds, so a formally empty shell has one too.", "Energies are from the Fermi level, and states are counted down to −12 eV, or −17 for Sc 3d. A shell may have gaps between its marks, so its centre is a mean and needn't be a level. Weight in a distant band can pull a mark far out, and the centre too.", "Densities of states are of both spins, and are converged to about 5%, except beside narrow peaks and in dips. Those at the Fermi level are averaged over about 0.1 eV, so beside a steep edge they take in its tail.", "The rest of the states lies in shells that aren't named, such as most elements' outer s, or in no orbital, as between the atoms. Most metals' empty p shells aren't projected on, so their neighbours' counts and shares take in part of that weight.", "The d shell of Sc is wide enough to take in part of the neighbours' states, so its weight in the filled states and at the Fermi level can be too high.", "These states are calculated without spin–orbit coupling, which would split Pt 5d.", "The remaining notes are on the crystal's structure and ground state.", "r²SCAN puts the magnetic metals Cr, Fe and Co too low in energy beside many of their compounds, so one that has been made can seem unstable, most of all where that element is among its competing phases.", "r²SCAN can give a metal moments that are too large, or that the real one lacks, and can choose the wrong order."], "values": {"filled_shells": {"Sc 3d": {"electrons_per_atom": 1.9, "centre_eV": -2.36, "lower_mark_eV": -4.6, "upper_mark_eV": -0.6}, "Co 3d": {"electrons_per_atom": 7.9, "centre_eV": -2.04, "lower_mark_eV": -3.2, "upper_mark_eV": -1.1}, "Pt 5d": {"electrons_per_atom": 9.0, "centre_eV": -3.82, "lower_mark_eV": -4.8, "upper_mark_eV": -2.3}}, "states_at_the_fermi_level_per_eV_per_atom": 0.38, "mean_states_per_eV_per_atom_in_ranges_from_the_fermi_level": {"−1.5 to 0 eV": 0.8, "−0.3 to 0 eV": 0.38, "0 to 0.3 eV": 0.39, "0 to 1.5 eV": 0.71}, "shares_at_the_fermi_level_percent": {"Sc 3d": 47, "Pt 5d": 10, "Co 3d": 8, "the rest": 35}, "states_at_the_fermi_level_per_eV_per_atom_of_its_element": {"Sc 3d": 0.36, "Co 3d": 0.12, "Pt 5d": 0.15}}, "structure": {"cell": {"a": 3.235, "c": 6.373}, "sites": [["Sc", "2g", 0, 0, 0.2401], ["Co", "1c", 0.5, 0.5, 0], ["Pt", "1d", 0.5, 0.5, 0.5]], "relaxed_in": "r²SCAN", "starting_structure": "a calculated one from the Alexandria database"}, "ground_state": {"method": "r²SCAN", "program": "our DFT code", "energy_above_hull_meV_per_atom": 9, "magnetic_order": "ferromagnetic"}, "notes_on_the_results": {"notes": ["Within 1.5 eV of the Fermi level the density of states, per eV and atom and averaged over about 0.1 eV, is highest (1.59) at −1.15 eV. It stays above half of that from −2.58 to −0.93 eV, which reaches beyond those 1.5 eV. Within 1.5 eV of the Fermi level it is lowest (0.35) at −0.50 eV.", "The remaining notes are on the crystal's structure and ground state.", "The crystal lies 9 meV per atom above another structure of this formula, one from the Materials Project in space group Fm-3m."]}, "run_times": {"this_property": ["Our DFT code, r²SCAN single point with density of states (4 atoms, 726 k-points, 4,400-point k-mesh for the density of states, spin-polarised): 54 s on 4 vCPUs (AMD EPYC)."]}}